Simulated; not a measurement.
{"formula": "Ta3Ni2Si", "space_group": "Fd-3m", "property": "vacancy", "of": {"defect": "Ta vacancy", "charge": 0}, "method": {"name": "r²SCAN supercell, relaxed in a fixed cell", "program": "dft", "known_error": "In 25 pure metals the vacancy's energy was 0.3 eV from the measured one on average and up to 1.1 eV off; no alloy or metallic compound was checked, and of magnetic compounds only two oxides, whose O vacancies were 0.3 and 0.9 eV too high."}, "notes": ["It is in a supercell of 96 atoms that repeats every 11.1 Å.", "In the compound the chemical potential of Ta is at most its element's, and wherever it is lower, the vacancy costs less by as much.", "The values leave out spin–orbit coupling."], "values": {"formation_energy_with_its_atom_put_in_its_element_eV": 2.6, "the_same_with_no_atom_moved_eV": 2.74, "element_as": "bcc Ta (space group Im-3m)", "change_of_net_moment_muB": 0.0}, "structure": {"origin_choice": 2, "cell": {"a": 11.115}, "sites": [["Ta", "48f", 0.4222, 0.125, 0.125], ["Ni", "32e", 0.2074, 0.2074, 0.2074], ["Si", "16c", 0, 0, 0]], "relaxed_in": "r²SCAN", "starting_structure": "a calculated one from the Materials Project"}, "ground_state": {"method": "r²SCAN", "program": "dft", "energy_above_hull_meV_per_atom": 84, "magnetic_order": "none"}, "notes_on_the_results": {"notes": ["Relaxing moves the nearest atoms: 4 Ni by 0.02 Å inwards on average; 2 Si by 0.06 Å inwards; 8 Ta by 0.04 Å inwards on average.", "A learned potential (PET-OMat) gave DFT its first guess. It also pushed the atoms around this vacancy to look for other minima, and the lowest that it reached in that way led DFT to a higher form. Also relaxed: the same site from a pushed guess, 0.22 eV higher (its largest move is Ni's 2.60 Å and its shortest new contact is Ni–Ni at 2.66 Å). That comparison is only on the relaxation's coarser k-points."]}, "run_times": {"this_property": ["The learned potential PET-OMat, relaxations of a supercell with a vacancy (95 atoms, 1 defect position): 27 s on 16 vCPUs (AMD EPYC).", "r²SCAN relaxation in a fixed cell, 3 runs (3×3×3 k-mesh): from 1.7 min (95 atoms, 4 steps) to 4.8 min (95 atoms, 6 steps) on 16 vCPUs (Intel Xeon), summing to 10 min.", "r²SCAN single point, 7 runs: from 14 s (24 atoms, 432 k-points) to 8.2 min (95 atoms, 3×3×3 k-mesh, spin-polarised) on 16 vCPUs (Intel Xeon), summing to 33 min.", "r²SCAN single point (24 atoms, 108 k-points): 23 s on 4 vCPUs (Intel Xeon).", "Together these used 12 vCPU-hours.", "Its runs, timed or not, include those on the perfect crystal, but not any shared ones behind its element's energy."]}}